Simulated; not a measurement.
{"formula": "SrCaO2", "space_group": "I4_1/amd", "property": "point defect", "of": {"defect": "O vacancy"}, "method": {"name": "r²SCAN supercell at one k-point, searched from several starting structures in PBEsol, corrected for its size, and set against HSE06's band edges", "program": "VASP 6.6.1, with our DFT code for the band edges and the permittivity, and pydefect 0.10.1 for the correction", "known_error": "Seven anion vacancies' levels were 0.6 eV from measured ones on average; formation energies were 0.5 eV off for Schottky and Frenkel pairs, nearly all in halides, and a like calculation of neutral oxygen vacancies was 0.8 eV off."}, "notes": ["Charges from +2 to 0 were calculated, in a supercell of 64 atoms whose images lie 10.0 Å apart. There, at one mean-value k-point, away from Γ, VASP relaxed five defect structures with PBEsol, and then, with r²SCAN, the best at each charge that the defect held. A relaxation stops, often at its first step in the second functional, once it is predicted to gain under 4 meV more in the first or 8 meV in the second, and that gain is counted. One that runs out of steps may have up to 50 meV left. The size correction (after Kumagai and Oba) uses a static permittivity of 16 to 22 by axis.", "The remaining notes are on the crystal's structure and ground state.", "The gap in r²SCAN is typically 20 to 30% too narrow, by our tests."], "caution": "Some of these results are doubtful; see the notes after them.", "structure": {"origin_choice": 2, "cell": {"a": 5, "c": 9.926}, "sites": [["Sr", "4a", 0, 0.75, 0.125], ["Ca", "4b", 0, 0.25, 0.375], ["O", "8e", 0, 0.25, 0.1351]], "relaxed_in": "r²SCAN", "starting_structure": "a calculated one from the Alexandria database"}, "values": {"host_band_gap_eV": 5.02, "stable_charges": [2, 1, 0], "further_charges_may_be_stable": true, "transition_levels": [{"charges": "+2/+1", "above_valence_band_eV": 2.33, "below_conduction_band_eV": 2.69}, {"charges": "+1/0", "above_valence_band_eV": 3.97, "below_conduction_band_eV": 1.05}], "formation_energy_with_fermi_level_at_valence_band_top_eV": {"+2": -5.24, "+1": -2.91, "0": 1.06}, "formation_energy_with_fermi_level_in_mid_gap_eV": -0.4, "growth_for_these_energies": {"favours_the_defect": "most", "chemical_potentials_from_elements_at_0_K_eV": {"O": -5.95}, "in_equilibrium_with": ["the phases into which the crystal would decompose, in its place", "elemental Sr", "solid SrO from the Materials Project"]}, "opposite_growth": {"chemical_potentials_from_elements_at_0_K_eV": {"O": -1.1}, "in_equilibrium_with": ["the phases into which the crystal would decompose, in its place", "O₂ gas at 1000 K and 1 bar"], "adds_to_formation_energy_eV": 4.85}, "unpaired_electrons": {"+2": 0, "+1": 1, "0": 0}, "capture_of_a_carrier": {"charge_before": 2, "captures": "electron", "zero_phonon_line_eV": 2.69, "relaxation_energy_eV": 0.83, "mean_phonon_energy_meV": 48, "huang_rhys_factor": 17.3, "classical_barrier_to_nonradiative_capture_eV": 1.03, "emission_peak_if_radiative_eV": 1.86, "emission_width_at_300_K_eV": 0.55}}, "ground_state": {"method": "r²SCAN", "program": "our DFT code", "energy_above_hull_meV_per_atom": 35, "magnetic_order": "none"}, "notes_on_the_results": {"notes": ["Aligned by the mean electrostatic potential, HSE06's valence-band top lies 0.73 eV below r²SCAN's, and its conduction-band bottom 0.35 eV above r²SCAN's, whose gap is 3.94 eV with the supercell's settings. Unless it is said below, a deep level stays put while those edges move, so its depth changes by that edge's shift.", "At a charge of +2, its 3 nearest Ca (at first 2.38 to 2.50 Å away) move about 0.2 Å outwards, and its 3 nearest Sr (at first 2.50 to 2.58 Å away) move about 0.15 Å outwards. At a charge of +1, with one unpaired electron and 67% of the atoms' spin on three Sr and three Ca, its 3 nearest Ca (at first 2.38 to 2.50 Å away) move about 0.15 Å outwards, and its 3 nearest Sr (at first 2.50 to 2.58 Å away) move about 0.1 Å outwards. At a charge of 0, its 3 nearest Ca (at first 2.38 to 2.50 Å away) move about 0.1 Å outwards, and its 3 nearest Sr (at first 2.50 to 2.58 Å away) move about 0.05 Å outwards.", "These energies put the crystal 35 meV per atom above its competing phases of other formulas, so it is taken as level with them, which narrows the chemical potentials' range or fixes them.", "At a charge of +2 the defect can capture an electron from the conduction-band bottom, which frees 2.69 eV. The atoms then move, by 1.5 amu^½ Å in mass-weighted distance, and give 0.83 eV to phonons, so the emission peaks at 1.86 eV. Of that relaxation, 0.49 eV is the correction for the cell's size, mostly for the ions' polarisation beyond it. The motion and its forces are only those within the cell. By the forces that set off that motion, the phonons' mean energy is 48 meV, and so the Huang–Rhys factor is 17. That makes the band 0.47 eV wide at half its height in the cold, and 0.55 eV at 300 K. The two states' parabolas cross 1.0 eV up, which is the classical barrier to capture without light. Any error in HSE06's gap passes into these energies. Stiff modes rule the phonons' mean energy, so the Huang–Rhys factor is a lower bound. In our tests in GaN, this method's emission peaks were 0.15 to 0.9 eV too low.", "No run was made at a negative charge, since the search stops where PBEsol shows no level of the defect's own for more electrons, so such a state isn't ruled out.", "O₂ is taken as no richer than at 1000 K and 1 bar, and all else is at 0 K. With the Fermi level less than 2.91 eV above the valence-band top its energy is below zero, so it would form until it had pushed the Fermi level back.", "HSE06 often makes so wide a gap too narrow, by a few tenths of an eV or, in the widest, by over 2 eV, so levels may lie further from one edge or both than is given, and one just inside the true gap may be missed. The edges' error also passes into the formation energies of charged states, and of those with a shallow or localised carrier.", "The remaining notes are on the crystal's structure and ground state.", "Another structure of this formula, one from Alexandria in space group R-3m, lies 6 meV per atom below the crystal."]}, "run_times": {"this_property": ["Our DFT code, r²SCAN single point (8 atoms, 75 k-points): 4 s on 4 vCPUs (AMD EPYC).", "Our DFT code, HSE06 single point with band energies (8 atoms, 75 k-points, bands at 1 k-point): 17 s on 16 vCPUs (AMD EPYC).", "Our DFT code, r²SCAN single point with band energies (8 atoms, 147 k-points, bands at 4 k-points): 5 s on 4 vCPUs (AMD EPYC).", "Our DFT code, r²SCAN DFPT Γ-point phonons, permittivity and Born charges with their ground state (8 atoms, 75 k-points, further k-points of its own for the field's response): 26 s on 4 vCPUs (AMD EPYC).", "pydefect, finite-size charge corrections, 7 runs: 2 to 3 s each on 4 vCPUs, summing to 15 s.", "Its runs, timed or not, include those on the perfect crystal, and any on an element, but not those behind its hull of competing phases."]}}